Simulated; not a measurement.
{"formula": "Ag2FeO4", "space_group": "Fddd", "property": "magnetic ground state among collinear orders", "method": {"name": "r²SCAN+U (U = 2.5 eV on Fe)", "program": "dft", "known_error": "On oxides and halides with a U in our tests, it told rightly whether a magnet has a net moment or is an antiferromagnet in 158 of 184, missed measured ordered moments by 0.3 μB on average, and gave an order to 10 of 11 that really have none. Its competing phases and elements may have used any of our builds. Put on one zero, their energies agreed within 0.13 meV per atom in nine of ten, but about one magnetic run in fifty ended in another state."}, "notes": ["The moments are spins alone, and a site's is that within a sphere whose radius is about 0.4 of its atom's shortest bond.", "Moments that are too large can reverse the polarisation's sign, as they do in iron."], "caution": "Some of these results are doubtful; see the notes after them.", "values": {"magnetic_order": "ferromagnetic", "kind_of_order_is_decided_in_this_method": true, "net_moment_μB_per_formula_unit": 4.0, "magnetisation_T": 0.5, "site_moments_μB": {"Ag": -0.15, "Fe": 3.61, "O": 0.04}, "spin_polarisation_at_fermi_level_percent": -97, "list_of_orders": [{"order": "parallel spins", "energy_meV_per_magnetic_atom": 0}, {"order": "spins opposed in half of the Fe–Fe pairs at 4.20 Å, all at 6.16 Å and none at 6.47 Å", "energy_meV_per_magnetic_atom": 31}, {"order": "spins opposed in half of the Fe–Fe pairs at 4.20 Å, all at 6.16 Å and all at 6.47 Å", "energy_meV_per_magnetic_atom": 35}, {"order": "spins opposed in half of the Fe–Fe pairs at 4.20 Å, none at 6.16 Å and all at 6.47 Å", "energy_meV_per_magnetic_atom": 37}, {"order": "spins opposed in all of the Fe–Fe pairs at 4.20 Å, none at 6.16 Å and none at 6.47 Å", "energy_meV_per_magnetic_atom": 87}]}, "structure": {"origin_choice": 2, "cell": {"a": 6.029, "b": 10.735, "c": 11.449}, "sites": [["Ag", "16f", 0.125, 0.4853, 0.125], ["Fe", "8a", 0.125, 0.125, 0.125], ["O", "32h", 0.0547, 0.2591, 0.4504]], "relaxed_in": "r²SCAN+U (U = 2.5 eV on Fe)", "starting_structure": "a calculated one from the Open Quantum Materials Database"}, "ground_state": {"method": "r²SCAN+U", "program": "dft", "energy_above_hull_meV_per_atom": 156}, "notes_on_the_results": {"notes": ["By their coarse meshes of k-points, the list's energies can be several meV off.", "The polarisation is averaged over about 0.1 eV, and is negative since it favours the minority spin.", "This is the lowest state found from 13 collinear starts. The list's distances and energies, per Fe, are from rougher runs with fewer k-points, on the structure relaxed from parallel spins. With the two compared states relaxed and with the full k-points, the best other state lies 24 meV per Fe higher. The list leaves out further states, from +56 up.", "The electrons with a U may settle in several states, and this is the lowest that a search found in this cell.", "The majority spin has a gap of 0.30 eV, with the Fermi level within 0.05 eV of its upper edge.", "The crystal comes out as a metal with its U, which suits insulators: a U favours moments, and an order of charges or orbitals that would open a gap can be missed."]}}